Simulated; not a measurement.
{"material": "amorphous SiO₂/largely crystalline HfO₂ with an oxide layer of 75% Be and 25% Ta", "family": "dipole layers between amorphous silica and largely crystalline hafnia", "design": {"dopant": "Be", "codopant": "Ta", "share": 25}, "added_cations_1e14_per_cm2": {"Be": 5.44, "Ta": 1.81}, "method": "Learned potentials made this structure. NEP89 quenched the two films, and PET-MAD relaxed them, and then, with every mass set to 25 u, melted the middle of the stack at 5000 K, held it at 3200 K for 4.5 ps, cooled it to 1400 K in 9 ps and then to 100 K, and relaxed it. r²SCAN at 500 eV (PAW, Γ point, dipole correction) then relaxed it for up to 12 steps, towards 0.12 eV/Å. Atoms tagged 0 stayed where the potentials put them, and those tagged 2 moved as one body. The undoped stacks' and crystalline oxides' values were calculated beforehand in the DFT code, with the same PAW files. A threshold shift is the vacuum step of a blank, which is the same stack with a layer of HfO₂, less this stack's.", "check_against_measurements": "This method missed its check: for six elements, differences between mean shifts were 0.32 V off, where 0.25 was allowed and predicting no change gives 0.44. That supports a large change's direction, and not its size. The other quantities are unchecked. No measured shift was compared for Be.", "limits": "There is no silicon channel, gate metal or fixed charge, and the layer was put at the interface by hand. The potentials have no explicit long-range electrostatics. PET-MAD's energies favour large dipoles more than r²SCAN's do, so it probably exaggerates differences between layers. The slab's free faces can set its gap. The melt's height is fixed by an assumed volume for each oxide, which the added thickness mostly repeats.", "note": "This is one small glass. Its step scatters from glass to glass by 0.6 to 1.2 V, depending on the layer, so only the mean of many is a prediction. A state's shares are as the DFT code divides it among the atoms, and another division would give other shares.", "zero_of_the_shifts": "The blank only adds HfO₂ to HfO₂, which should shift nothing, yet its vacuum step lies 0.26 ± 0.05 V from that of the stack with no layer, for an unknown cause. So the zero of these shifts is unsure by about that much, and those from the blank were mostly more negative than the measured ones.", "threshold_shift_of_all_cells_V": {"mean": 0.172, "standard_error": 0.075, "cells": 128, "mean_from_the_stack_with_no_layer": 0.437}, "r2SCAN": {"vacuum_step_hafnia_less_silica_eV": -1.614, "slab_gap_eV": 3.624, "highest_filled_state_shares": {"O": 0.94, "Si": 0.03, "Hf": 0.0, "Be": 0.02, "Ta": 0.0}, "lowest_empty_state_shares": {"O": 0.37, "Si": 0.0, "Hf": 0.16, "Be": 0.01, "Ta": 0.46}, "threshold_shift_V": 1.16, "largest_force_left_eV_per_angstrom": 0.047, "dopants": {"Be": {"effective_coordination_number": 3.02, "oxygen_bond_angstrom": 1.559, "share_of_its_oxygens_on_Si": 0.35, "share_of_its_oxygens_on_Hf": 0.65}, "Ta": {"effective_coordination_number": 4.49, "oxygen_bond_angstrom": 1.911, "share_of_its_oxygens_on_Si": 0.11, "share_of_its_oxygens_on_Hf": 0.67}}, "Si_O_Si_bridges": 43, "oxygens_on_one_Si": 10, "O_O_bonds": 0}, "structure_from_the_learned_potentials": {"cell_angstrom": [10.5, 10.5, 28.0], "elements": "O O Si Si Si O O O Si O O Si O O Si O Si O Si Si O O O O O Si O Si O O O O Si O Si Si O O Si O O O O Si O O O O O O Si O O Si O O O O O O Si O Si O Si Si O O O Si Si O O O O O O O Hf O O Hf O Hf O Hf Hf O Hf O Hf Hf O O Hf O O O Hf O O O O O O Hf O O Hf O O Hf O O Hf O Hf O Hf O Hf Hf Hf O Hf O Hf O O O Hf O O O O O O O O O Hf O O Hf O Be O Be Be O O O O Ta O O Ta O O Be Be Be O", "tags": "1110001110011001101110100001111000000010001001111010111100111110101110002211112111212211122112112221222112211121111121111221221112121211221111121111111111111111111", "positions_angstrom": [[1.52, 10.46, 10.849], [9.636, 1.054, 10.414], [0.796, 6.693, 11.07], [5.177, 0.056, 6.858], [10.236, 8.836, 7.244], [8.065, 0.122, 8.557], [5.787, 2.124, 12.668], [1.329, 2.386, 10.015], [6.31, 0.612, 12.473], [1.141, 4.42, 7.638], [4.697, 5.555, 5.677], [8.424, 4.018, 12.332], [9.089, 8.107, 15.732], [2.021, 5.082, 5.273], [1.091, 3.98, 6.071], [4.714, 7.269, 12.617], [4.078, 9.791, 14.274], [6.965, 6.523, 6.821], [9.163, 10.201, 9.646], [4.738, 4.702, 9.441], [1.277, 6.39, 9.53], [5.476, 10.496, 8.421], [8.018, 6.976, 9.128], [4.266, 1.364, 6.459], [8.49, 2.088, 6.828], [3.159, 6.142, 5.803], [2.283, 10.496, 5.488], [5.003, 10.262, 9.933], [1.069, 5.46, 12.037], [0.445, 2.189, 12.458], [4.983, 6.105, 10.196], [9.384, 10.019, 6.448], [2.674, 8.983, 6.001], [4.204, 9.258, 6.579], [2.622, 1.268, 6.471], [8.585, 3.684, 6.485], [8.774, 4.814, 7.665], [2.877, 6.382, 7.39], [2.186, 1.008, 9.709], [6.706, 0.15, 6.252], [2.934, 7.616, 5.119], [1.292, 8.655, 6.833], [0.255, 9.899, 13.319], [8.154, 0.487, 6.979], [1.854, 2.555, 5.893], [8.521, 9.204, 10.707], [3.157, 4.538, 9.193], [5.388, 10.176, 13.431], [5.183, 3.409, 10.306], [9.471, 7.399, 7.051], [5.483, 3.524, 11.901], [7.084, 4.106, 5.894], [6.951, 7.369, 11.39], [10.468, 2.375, 10.905], [6.153, 0.286, 10.91], [4.403, 8.302, 14.948], [10.009, 3.853, 5.638], [5.543, 4.683, 8.041], [4.777, 8.697, 10.328], [9.684, 6.955, 11.078], [8.31, 7.606, 10.576], [4.221, 4.198, 12.608], [1.54, 9.57, 12.234], [2.164, 1.002, 8.031], [5.33, 7.363, 11.145], [2.068, 5.464, 8.454], [9.382, 3.592, 11.038], [3.725, 0.764, 10.117], [5.392, 8.288, 17.831], [8.352, 6.4, 7.683], [6.032, 5.204, 6.568], [10.206, 9.215, 8.825], [9.553, 3.031, 21.236], [2.047, 9.892, 20.617], [2.368, 1.534, 19.039], [10.215, 1.425, 19.182], [5.768, 5.316, 17.152], [3.401, 5.121, 15.165], [3.49, 8.292, 21.066], [0.054, 8.173, 18.589], [7.84, 4.187, 19.182], [8.962, 1.278, 17.235], [10.132, 8.376, 22.881], [6.056, 3.43, 19.963], [2.078, 1.297, 22.542], [3.259, 1.256, 20.879], [9.421, 1.157, 13.623], [5.201, 5.462, 19.919], [0.06, 9.312, 15.368], [4.307, 3.074, 21.032], [8.865, 1.113, 21.031], [0.866, 10.119, 18.906], [2.555, 10.079, 17.693], [6.989, 4.448, 21.777], [6.33, 10.091, 19.776], [0.087, 6.826, 14.165], [9.944, 6.726, 20.995], [7.391, 7.439, 22.807], [6.115, 6.312, 21.856], [2.811, 9.845, 13.242], [10.058, 9.867, 20.741], [1.683, 3.248, 20.743], [2.159, 8.344, 22.696], [6.932, 1.741, 20.538], [8.305, 6.601, 17.937], [0.804, 6.618, 22.456], [1.902, 6.508, 20.757], [3.918, 0.11, 15.689], [6.417, 6.891, 18.788], [2.553, 4.746, 18.94], [2.071, 4.723, 22.765], [3.781, 1.358, 17.384], [0.862, 4.358, 14.44], [7.837, 0.361, 12.838], [1.112, 3.134, 18.763], [7.817, 8.584, 19.254], [8.898, 4.936, 20.997], [7.715, 0.477, 18.438], [3.776, 4.548, 17.208], [7.811, 2.98, 16.746], [1.398, 6.581, 18.704], [3.202, 4.868, 21.057], [0.69, 3.08, 22.437], [2.894, 6.503, 17.138], [8.561, 8.235, 21.402], [10.074, 1.115, 22.724], [3.586, 8.519, 16.997], [10.377, 4.825, 19.254], [1.475, 8.05, 11.708], [7.558, 10.029, 21.4], [1.615, 6.154, 15.377], [10.094, 4.906, 22.777], [1.72, 8.255, 15.746], [5.575, 8.084, 20.619], [7.608, 6.514, 20.477], [2.919, 7.964, 19.087], [4.12, 6.459, 22.117], [4.486, 10.216, 21.304], [10.3, 3.065, 17.132], [0.051, 10.396, 17.078], [9.04, 4.724, 17.609], [4.88, 0.545, 18.747], [4.704, 3.134, 18.427], [0.866, 9.965, 22.33], [6.932, 4.313, 11.866], [4.378, 4.802, 13.957], [0.658, 1.906, 14.866], [0.178, 5.41, 13.266], [0.907, 2.972, 15.93], [4.887, 2.905, 16.034], [8.524, 2.923, 13.519], [8.918, 0.412, 15.384], [8.214, 5.25, 15.739], [8.556, 6.668, 14.576], [9.02, 5.363, 13.074], [2.279, 3.044, 16.924], [6.396, 4.009, 15.895], [5.935, 4.824, 14.347], [6.952, 7.39, 14.168], [8.971, 7.921, 18.419], [0.914, 2.946, 13.752], [5.425, 7.586, 13.904], [0.446, 5.75, 16.956]]}, "structure_after_r2SCAN": {"cell_angstrom": [10.5, 10.5, 28.0], "elements": "O O Si Si Si O O O Si O O Si O O Si O Si O Si Si O O O O O Si O Si O O O O Si O Si Si O O Si O O O O Si O O O O O O Si O O Si O O O O O O Si O Si O Si Si O O O Si Si O O O O O O O Hf O O Hf O Hf O Hf Hf O Hf O Hf Hf O O Hf O O O Hf O O O O O O Hf O O Hf O O Hf O O Hf O Hf O Hf O Hf Hf Hf O Hf O Hf O O O Hf O O O O O O O O O Hf O O Hf O Be O Be Be O O O O Ta O O Ta O O Be Be Be O", "tags": "1110001110011001101110100001111000000010001001111010111100111110101110002211112111212211122112112221222112211121111121111221221112121211221111121111111111111111111", "positions_angstrom": [[1.598, 10.41, 10.854], [9.688, 0.996, 10.41], [0.814, 6.69, 10.986], [5.177, 0.056, 6.858], [10.236, 8.836, 7.244], [8.065, 0.122, 8.557], [5.844, 1.986, 12.642], [1.395, 2.338, 10.038], [6.397, 0.482, 12.457], [1.141, 4.42, 7.638], [4.697, 5.555, 5.677], [8.506, 3.858, 12.388], [9.21, 7.716, 15.978], [2.021, 5.082, 5.273], [1.091, 3.98, 6.071], [4.797, 7.214, 12.645], [4.203, 9.624, 14.262], [6.965, 6.523, 6.821], [9.158, 10.178, 9.635], [4.754, 4.676, 9.447], [1.22, 6.425, 9.433], [5.476, 10.496, 8.421], [8.039, 6.95, 9.146], [4.266, 1.364, 6.459], [8.49, 2.088, 6.828], [3.159, 6.142, 5.803], [2.283, 10.496, 5.488], [5.045, 10.214, 9.933], [1.107, 5.436, 11.899], [0.515, 2.028, 12.46], [5.044, 6.054, 10.226], [9.384, 10.019, 6.448], [2.674, 8.983, 6.001], [4.204, 9.258, 6.579], [2.622, 1.268, 6.471], [8.585, 3.684, 6.485], [8.774, 4.814, 7.665], [2.877, 6.382, 7.39], [2.244, 0.969, 9.705], [6.706, 0.15, 6.252], [2.934, 7.616, 5.119], [1.292, 8.655, 6.833], [0.389, 9.69, 13.281], [8.154, 0.487, 6.979], [1.854, 2.555, 5.893], [8.516, 9.187, 10.696], [3.158, 4.57, 9.234], [5.514, 9.992, 13.398], [5.232, 3.355, 10.26], [9.471, 7.399, 7.051], [5.566, 3.39, 11.85], [7.084, 4.106, 5.894], [6.993, 7.334, 11.422], [10.54, 2.286, 10.922], [6.232, 0.201, 10.888], [4.589, 8.156, 14.992], [10.009, 3.853, 5.638], [5.543, 4.683, 8.041], [4.812, 8.65, 10.338], [9.717, 6.985, 11.116], [8.334, 7.587, 10.587], [4.322, 4.066, 12.582], [1.67, 9.46, 12.191], [2.164, 1.002, 8.031], [5.376, 7.319, 11.16], [2.068, 5.464, 8.454], [9.472, 3.5, 11.096], [3.778, 0.73, 10.13], [5.657, 7.679, 17.824], [8.352, 6.4, 7.683], [6.032, 5.204, 6.568], [10.206, 9.215, 8.825], [9.872, 2.398, 21.222], [2.366, 9.258, 20.604], [2.608, 0.902, 19.048], [10.456, 0.779, 19.196], [6.028, 4.767, 17.147], [3.534, 4.622, 15.178], [3.809, 7.659, 21.052], [0.333, 7.591, 18.55], [8.157, 3.543, 19.157], [9.208, 0.698, 17.22], [10.451, 7.742, 22.867], [6.369, 2.798, 19.93], [2.397, 0.664, 22.528], [3.578, 0.622, 20.866], [9.576, 0.926, 13.628], [5.522, 4.831, 19.92], [0.24, 8.774, 15.262], [4.626, 2.44, 21.018], [9.183, 0.479, 21.018], [1.165, 9.518, 18.86], [2.911, 9.479, 17.674], [7.307, 3.814, 21.763], [6.627, 9.492, 19.764], [0.14, 6.749, 14.216], [10.263, 6.092, 20.981], [7.709, 6.805, 22.794], [6.434, 5.678, 21.842], [2.934, 9.648, 13.227], [10.377, 9.233, 20.727], [2.002, 2.614, 20.729], [2.478, 7.71, 22.682], [7.261, 1.109, 20.5], [8.604, 5.977, 17.968], [1.123, 5.985, 22.442], [2.22, 5.874, 20.744], [4.034, 0.051, 15.571], [6.714, 6.292, 18.788], [2.844, 4.15, 18.919], [2.389, 4.089, 22.752], [4.07, 0.84, 17.429], [0.948, 4.308, 14.152], [7.926, 0.264, 12.856], [1.394, 2.539, 18.808], [8.108, 7.981, 19.217], [9.216, 4.302, 20.983], [7.916, -0.146, 18.326], [4.052, 4.013, 17.169], [8.12, 2.465, 16.657], [1.629, 5.974, 18.728], [3.52, 4.235, 21.043], [1.009, 2.447, 22.423], [3.078, 5.947, 17.132], [8.879, 7.602, 21.388], [10.393, 0.482, 22.71], [3.834, 7.888, 17.019], [10.672, 4.227, 19.245], [1.61, 7.975, 11.602], [7.876, 9.395, 21.386], [1.762, 5.716, 15.358], [10.413, 4.272, 22.763], [1.944, 7.78, 15.738], [5.893, 7.45, 20.605], [7.923, 5.892, 20.463], [3.185, 7.342, 19.097], [4.439, 5.825, 22.104], [4.804, 9.583, 21.29], [10.583, 2.419, 17.208], [0.37, 9.872, 17.021], [9.312, 4.134, 17.556], [5.129, 0.005, 18.855], [4.98, 2.562, 18.402], [1.185, 9.332, 22.316], [7.029, 4.143, 11.865], [4.538, 4.435, 13.994], [0.822, 1.748, 14.801], [0.261, 5.359, 13.137], [1.224, 2.199, 16.135], [5.169, 2.502, 15.999], [8.618, 2.751, 13.582], [9.212, -0.034, 15.327], [8.421, 4.832, 15.736], [8.645, 6.377, 14.694], [9.098, 5.236, 13.084], [2.557, 2.428, 16.963], [6.692, 3.543, 15.782], [6.082, 4.505, 14.368], [7.057, 7.128, 14.28], [9.237, 7.365, 18.287], [0.988, 2.834, 13.734], [5.571, 7.442, 13.911], [0.666, 5.164, 16.93]]}, "run_times": ["melt and quench of 2 cells with the learned potential PET-MAD, 64 runs (163 atoms): 3,108 to 7,064 s each on 4 vCPUs (AMD EPYC).", "r²SCAN relaxation, 128 runs (163 atoms): 104 to 1,560 s each on 16 vCPUs (AMD EPYC, Intel Xeon).", "HSE06 single point, 4 runs (163 atoms): 369 to 661 s each on 16 vCPUs (AMD EPYC, Intel Xeon)."]}